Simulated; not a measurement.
{"formula": "C8H10Cl2O4Pb2", "space_group": "P2_1/c", "property": "Bader charges", "method": {"name": "r²SCAN+rVV10, with Bader's analysis of the density", "program": "our DFT code", "known_error": "In our tests on over 100 crystals, our DFT code's and VASP's mean charges of an element differed by 0.01 e in the median, and by about 0.3 e at most, in perchlorates, where our DFT code's match a calculation with all the electrons."}, "notes": ["Sites are numbered by element in the order of the structure's list, and are given only where an element's atoms differ by 0.05 e or more.", "A Bader charge is not an oxidation state: in a salt it's usually smaller, and in an alloy it also counts how the atoms share the space.", "Our own script averages the atoms' charges, and gives any maximum of the density on a bond between two like atoms of a non-metal or metalloid to those atoms.", "The values leave out spin–orbit coupling.", "The remaining notes are on the crystal's structure and ground state.", "The gap in r²SCAN+rVV10 is typically 20 to 30% too narrow, by our tests.", "With spin–orbit coupling a gap in r²SCAN+rVV10 is usually too narrow, so it needn't be nearer the real one than the gap without."], "structure": {"cell": {"a": 9.737, "b": 8.886, "c": 6.57, "beta": 96.23}, "sites": [["Pb", "4e", 0.0629, 0.1234, 0.2559], ["H", "4e", 0.2901, 0.579, 0.6533], ["H", "4e", 0.3567, 0.6049, 0.3072], ["H", "4e", 0.3726, 0.099, 0.1817], ["H", "4e", 0.4801, 0.0995, 0.6444], ["H", "4e", 0.4897, 0.2053, 0.8715], ["C", "4e", 0.2294, 0.0841, 0.7961], ["C", "4e", 0.3632, 0.0079, 0.8776], ["C", "4e", 0.3765, 0.5123, 0.6101], ["C", "4e", 0.4888, 0.0901, 0.8111], ["O", "4e", 0.1212, 0.0637, 0.8892], ["O", "4e", 0.226, 0.1673, 0.6409], ["Cl", "4e", 0.1353, 0.679, 0.9631]], "relaxed_in": "r²SCAN+rVV10", "starting_structure": "a measured one from the Crystallography Open Database"}, "values": {"mean_charges_e": {"Pb": 1.45, "H": 0.02, "C": 0.43, "O": -1.29, "Cl": -0.68}, "charges_of_unlike_sites_e": {"H1": 0.03, "H2": 0.05, "H3": 0.0, "H4": 0.02, "H5": -0.01, "C1": 1.65, "C2": 0.02, "C3": 0.01, "C4": 0.03}, "mean_basin_volumes_Å3": {"Pb": 21.2, "H": 6.7, "C": 7.0, "O": 14.5, "Cl": 28.7}}, "ground_state": {"method": "r²SCAN+rVV10", "program": "our DFT code", "energy_above_hull_meV_per_atom": 88, "magnetic_order": "none"}, "run_times": {"this_property": ["Our DFT code, r²SCAN+rVV10 single point with Bader charges (52 atoms, 72 k-points): 33 s on 16 vCPUs (AMD EPYC)."]}}